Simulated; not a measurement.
{"formula": "Al5C3N", "space_group": "P6_3mc", "property": "point defect", "of": {"defect": "P on C's site", "site": ["C", "2a", 0, 0, 0.3455]}, "method": {"name": "r²SCAN supercell at one k-point, searched from several starting structures in PBEsol, corrected for its size, and set against HSE06's band edges", "program": "VASP 6.6.1, with our DFT code for the band edges and the permittivity, and pydefect 0.10.1 for the correction", "known_error": "Twenty donors' levels were 0.15 eV from measured ones on average, but the seven deeper than 0.1 eV were 0.4 off and the worst 1.4; formation energies were 0.5 eV off for Schottky and Frenkel pairs, nearly all in halides, and a like calculation of neutral oxygen vacancies was 0.8 eV off."}, "notes": ["Aligned by the mean electrostatic potential, HSE06's valence-band top lies 0.52 eV below r²SCAN's, and its conduction-band bottom 0.04 eV below r²SCAN's, whose gap is 1.14 eV with the supercell's settings. Unless it is said below, a deep level stays put while those edges move, so its depth changes by that edge's shift.", "Only the nearest neighbours are listed, so longer bonds may be left out.", "The remaining notes are on the crystal's structure and ground state.", "A real form can lie above another if it is made at high pressure or temperature. DFT can also misrank two forms, as r²SCAN puts rutile above anatase, and hcp Co above bcc.", "The gap in r²SCAN is typically 20 to 30% too narrow, by our tests."], "caution": "Some of these results are doubtful; see the notes after them.", "structure": {"cell": {"a": 3.289, "c": 21.682}, "sites": [["Al", "2a", 0, 0, 0], ["Al", "2a", 0, 0, 0.1883], ["Al", "2b", "1/3", "2/3", 0.0846], ["Al", "2b", "1/3", "2/3", 0.3028], ["Al", "2b", "1/3", "2/3", 0.8946], ["C", "2a", 0, 0, 0.0985], ["C", "2a", 0, 0, 0.3455], ["C", "2b", "1/3", "2/3", 0.9817], ["N", "2b", "1/3", "2/3", 0.218]], "relaxed_in": "r²SCAN", "starting_structure": "a measured one from the Crystallography Open Database"}, "values": {"host_band_gap_eV": 1.63, "stable_charges": [1, 0], "transition_levels": [{"charges": "+1/0", "above_valence_band_eV": 1.62, "below_conduction_band_eV": 0.01}], "formation_energy_with_fermi_level_at_valence_band_top_eV": {"+1": 0.86, "0": 2.48, "-1": 4.57}, "formation_energy_with_fermi_level_in_mid_gap_eV": 1.67, "growth_for_these_energies": {"favours_the_defect": "most", "chemical_potentials_from_elements_at_0_K_eV": {"P": -1.49, "C": -0.51}, "in_equilibrium_with": ["the phases into which the crystal would decompose, in its place", "elemental Al", "solid AlN from the Materials Project", "solid AlP from the Materials Project"]}, "unpaired_electrons": {"+1": 0, "0": 1}}, "ground_state": {"method": "r²SCAN", "program": "our DFT code", "energy_above_hull_meV_per_atom": 55, "magnetic_order": "none"}, "notes_on_the_results": {"notes": ["Charges from +1 to −1 were calculated, in a supercell of 126 atoms whose images lie 8.7 Å apart. There, at one mean-value k-point, away from Γ, VASP relaxed ten defect structures with PBEsol, and then, with r²SCAN, the best at each charge that the defect held. A relaxation stops, often at its first step in the second functional, once it is predicted to gain under 4 meV more in the first or 8 meV in the second, and that gain is counted. One that runs out of steps may have up to 50 meV left. The size correction (after Kumagai and Oba) uses a static permittivity of 13.8 to 14.4 by axis. Of three sites it is on the one that is lowest at a charge of +1, by 0.38 and 0.46 eV in PBEsol. Its other charges were started only there, and on another site its levels may differ.", "No negative state was found to be stable in the gap (though the crossing (0/−1) lies only 0.46 eV inside the conduction band).", "At a charge of +1, it has 6 Al at 2.35 to 2.41 Å, where C had 6 Al at 2.11 to 2.18 Å. At a charge of 0, with one unpaired electron, it has 6 Al at 2.34 to 2.43 Å, where C had 6 Al at 2.11 to 2.18 Å.", "These energies put the crystal 55 meV per atom above its competing phases of other formulas, so it is taken as level with them, which narrows the chemical potentials' range or fixes them.", "Not every starting structure settled in the search for a distortion that traps an electron at a charge of +1, so a lower state at a charge of 0 may have been missed.", "N₂ is taken as no richer than at 1000 K and 1 bar, and all else is at 0 K. No growth is in equilibrium with so unstable a crystal. Its own atoms' chemical potentials are on average 0.05 eV higher than those that are used, and one element's may be several times that, which would shift the formation energies, but not the levels.", "The remaining notes are on the crystal's structure and ground state.", "Another structure of this formula, one from the Materials Project in space group P6_3/mmc, lies 9 meV per atom below the crystal."]}, "run_times": {"this_property": ["Our DFT code, r²SCAN single point (18 atoms, 98 k-points): 10 s on 4 vCPUs (AMD EPYC).", "Our DFT code, HSE06 single point (18 atoms, 128 k-points): 36 s on 16 vCPUs (AMD EPYC).", "Our DFT code, r²SCAN single point with band energies (18 atoms, 162 k-points, bands at 4 k-points): 32 s on 4 vCPUs (Intel Xeon).", "Our DFT code, r²SCAN DFPT Γ-point phonons, permittivity and Born charges with their ground state (18 atoms, 128 k-points, further k-points of its own for the field's response): 39 s on 16 vCPUs (AMD EPYC).", "pydefect, finite-size charge corrections, 14 runs: 2 to 4 s each on 4 vCPUs, summing to 38 s.", "Its runs, timed or not, include those on the perfect crystal, and any on an element, but not those behind its hull of competing phases."]}}